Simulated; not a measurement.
{"material": "amorphous BGaO₃ on GaN", "family": "amorphous insulators on GaN and silicon carbide", "design": {"channel": "GaN", "host": "B", "guest": "Ga", "share": 0.5, "nitrogen": 0}, "what": "one periodic stack of amorphous BGaO₃ and GaN(0001), with two interfaces", "formula": "Ga147B27H18N120O90", "method": "Quenched from the melt with the learned potential PET-MAD, and partly relaxed in r²SCAN with the channel's inner planes held. The barriers use this stack's line-up, HSE06 edges for the channel, and dielectric-dependent PBE0 edges for the vibrating glass. The channel is two mirrored halves, whose backs are capped with hydrogen and face each other across a gap.", "check_against_measurements": {"summary": "Barriers for holes were compared with 18 photoemission values from three groups, mostly of simple oxides on GaN. A change of insulator within one group's values was 0.63 eV off, against 1.03 eV for predicting no change, but among the metal oxides alone it was hardly better than predicting no change. Barriers for electrons failed the same check (1.6 eV off, no better than no change), and oxynitrides, the interface's own dipole and the other properties are unchecked.", "properties": {"barrier for holes": {"bar": "missed, with an error in a change of 0.63 eV, where 0.5 was allowed and predicting no change gives 1.03", "least_change_taken_as_resolved": "0.65 eV"}}, "failed": {"barrier for electrons": "an error in a change of 1.63 eV, against a bar of 0.50 and 1.60 for predicting no change"}}, "known_limit": "Against 12 measured cases on GaN and SiC, ten of this method's conduction edges were within about 0.8 eV, as often high as low. MgO's was about 3 eV too low, and that of an oxide of Al and Ti 1.5 eV too high. So a change in the barrier for electrons between insulators was no better than predicting none.", "caveats": ["By our own rule, a cell is partly crystallised if its cations' strongest Bragg peak is over half a perfect crystal's. Glassy ones have 0.15 to 0.4 of it, and some lie between.", "The hybrid's gaps of these glasses can miss those of real films by about 2 eV either way. Silica's is 9.9 eV against a measured 8.9 (Afanas'ev and Stesmans, 2000), and MgO's barriers on GaN are 2.3 eV for holes and 0.1 for electrons, against a measured 1.2 and 2.8 (Supardan and colleagues, 2019)."], "against_photoemission": "This very pair wasn't compared. In the check's Ga₂O₃ on GaN, the insulator's conduction edge over the channel's valence edge is 0.38 eV below one group's measured value, and the barrier for holes is within 0.1 eV of one group's measured value. This design may miss by another amount.", "quench_ps": 14.4, "partly_crystallised": false, "strongest_bragg_peak_of_the_cations": 0.21, "barriers_ev": {"electrons": 1.461, "holes": 2.326}, "r2scan_gap_at_one_k_point_ev": 2.426, "largest_force_left_ev_angstrom": 0.7, "structure_from_learned_potential": {"lattice_angstrom": [[9.567, 5.524, 0.0], [-9.567, 5.524, 0.0], [0.0, 0.0, 47.736]], "sites_fractional": [["Ga", 0.0141, 0.4969, 0.5892], ["Ga", 0.1672, 0.8341, 0.588], ["Ga", 0.995, 0.9955, 0.5858], ["Ga", 0.1657, 0.3377, 0.5905], ["Ga", 0.3276, 0.6552, 0.5924], ["Ga", 0.3369, 0.1667, 0.5869], ["Ga", 0.5013, 0.4939, 0.5869], ["Ga", 0.6596, 0.8221, 0.5853], ["Ga", 0.4955, 0.9958, 0.5867], ["Ga", 0.671, 0.3318, 0.584], ["Ga", 0.8332, 0.6623, 0.5841], ["Ga", 0.821, 0.1511, 0.5876], ["N", 0.17, 0.6714, 0.5747], ["N", 0.3314, 0.998, 0.5741], ["N", 0.1668, 0.1643, 0.5753], ["N", 0.3381, 0.4966, 0.5746], ["N", 0.4965, 0.8292, 0.5744], ["N", 0.5028, 0.3299, 0.5732], ["N", 0.6661, 0.6601, 0.5728], ["N", 0.8268, 0.9908, 0.5733], ["N", 0.6632, 0.1619, 0.5737], ["N", 0.8403, 0.4974, 0.573], ["N", 0.9998, 0.8307, 0.5741], ["N", 0.9884, 0.3177, 0.5753], ["Ga", 0.1678, 0.6673, 0.5342], ["Ga", 0.3329, 0.9995, 0.5333], ["Ga", 0.1672, 0.1677, 0.5341], ["Ga", 0.3335, 0.5003, 0.5342], ["Ga", 0.4982, 0.8317, 0.5338], ["Ga", 0.4999, 0.3333, 0.5327], ["Ga", 0.6659, 0.6655, 0.5324], ["Ga", 0.8324, 0.9992, 0.5328], ["Ga", 0.6665, 0.1656, 0.5328], ["Ga", 0.8354, 0.4997, 0.5328], ["Ga", 0.001, 0.8333, 0.533], ["Ga", 0.9987, 0.3314, 0.5342], ["N", 0.0, 0.5, 0.5199], ["N", 0.1667, 0.8333, 0.5199], ["N", 0.0, 0.0, 0.5199], ["N", 0.1667, 0.3333, 0.5199], ["N", 0.3333, 0.6667, 0.5199], ["N", 0.3333, 0.1667, 0.5199], ["N", 0.5, 0.5, 0.5199], ["N", 0.6667, 0.8333, 0.5199], ["N", 0.5, 0.0, 0.5199], ["N", 0.6667, 0.3333, 0.5199], ["N", 0.8333, 0.6667, 0.5199], ["N", 0.8333, 0.1667, 0.5199], ["Ga", 0.0, 0.5, 0.4789], ["Ga", 0.1667, 0.8333, 0.4789], ["Ga", 0.0, 0.0, 0.4789], ["Ga", 0.1667, 0.3333, 0.4789], ["Ga", 0.3333, 0.6667, 0.4789], ["Ga", 0.3333, 0.1667, 0.4789], ["Ga", 0.5, 0.5, 0.4789], ["Ga", 0.6667, 0.8333, 0.4789], ["Ga", 0.5, 0.0, 0.4789], ["Ga", 0.6667, 0.3333, 0.4789], ["Ga", 0.8333, 0.6667, 0.4789], ["Ga", 0.8333, 0.1667, 0.4789], ["N", 0.1667, 0.6667, 0.4655], ["N", 0.3333, 1.0, 0.4655], ["N", 0.1667, 0.1667, 0.4655], ["N", 0.3333, 0.5, 0.4655], ["N", 0.5, 0.8333, 0.4655], ["N", 0.5, 0.3333, 0.4655], ["N", 0.6667, 0.6667, 0.4655], ["N", 0.8333, 1.0, 0.4655], ["N", 0.6667, 0.1667, 0.4655], ["N", 0.8333, 0.5, 0.4655], ["N", 0.0, 0.8333, 0.4655], ["N", 1.0, 0.3333, 0.4655], ["Ga", 0.1667, 0.6667, 0.4245], ["Ga", 0.3333, 1.0, 0.4245], ["Ga", 0.1667, 0.1667, 0.4245], ["Ga", 0.3333, 0.5, 0.4245], ["Ga", 0.5, 0.8333, 0.4245], ["Ga", 0.5, 0.3333, 0.4245], ["Ga", 0.6667, 0.6667, 0.4245], ["Ga", 0.8333, 1.0, 0.4245], ["Ga", 0.6667, 0.1667, 0.4245], ["Ga", 0.8333, 0.5, 0.4245], ["Ga", 0.0, 0.8333, 0.4245], ["Ga", 1.0, 0.3333, 0.4245], ["N", 0.0, 0.5, 0.4111], ["N", 0.1667, 0.8333, 0.4111], ["N", 0.0, 0.0, 0.4111], ["N", 0.1667, 0.3333, 0.4111], ["N", 0.3333, 0.6667, 0.4111], ["N", 0.3333, 0.1667, 0.4111], ["N", 0.5, 0.5, 0.4111], ["N", 0.6667, 0.8333, 0.4111], ["N", 0.5, 0.0, 0.4111], ["N", 0.6667, 0.3333, 0.4111], ["N", 0.8333, 0.6667, 0.4111], ["N", 0.8333, 0.1667, 0.4111], ["Ga", 0.0, 0.5, 0.3701], ["Ga", 0.1667, 0.8333, 0.3701], ["Ga", 0.0, 0.0, 0.3701], ["Ga", 0.1667, 0.3333, 0.3701], ["Ga", 0.3333, 0.6667, 0.3701], ["Ga", 0.3333, 0.1667, 0.3701], ["Ga", 0.5, 0.5, 0.3701], ["Ga", 0.6667, 0.8333, 0.3701], ["Ga", 0.5, 0.0, 0.3701], ["Ga", 0.6667, 0.3333, 0.3701], ["Ga", 0.8333, 0.6667, 0.3701], ["Ga", 0.8333, 0.1667, 0.3701], ["N", 0.1667, 0.6667, 0.3567], ["N", 0.3333, 1.0, 0.3567], ["N", 0.1667, 0.1667, 0.3567], ["N", 0.3333, 0.5, 0.3567], ["N", 0.5, 0.8333, 0.3567], ["N", 0.5, 0.3333, 0.3567], ["N", 0.6667, 0.6667, 0.3567], ["N", 0.8333, 1.0, 0.3567], ["N", 0.6667, 0.1667, 0.3567], ["N", 0.8333, 0.5, 0.3567], ["N", 0.0, 0.8333, 0.3567], ["N", 1.0, 0.3333, 0.3567], ["H", 0.3333, 1.0, 0.3354], ["H", 0.1667, 0.1667, 0.3354], ["H", 0.3333, 0.5, 0.3354], ["H", 0.5, 0.8333, 0.3354], ["H", 0.6667, 0.6667, 0.3354], ["H", 0.6667, 0.1667, 0.3354], ["H", 0.8333, 0.5, 0.3354], ["H", 0.0, 0.8333, 0.3354], ["H", 1.0, 0.3333, 0.3354], ["Ga", 0.0026, 0.5047, 0.0005], ["Ga", 0.1787, 0.8345, 0.0017], ["Ga", 0.0055, 0.994, 0.0007], ["Ga", 0.1523, 0.321, 0.0007], ["Ga", 0.333, 0.6596, 0.9999], ["Ga", 0.3426, 0.166, 0.0], ["Ga", 0.5007, 0.4994, 0.9995], ["Ga", 0.6675, 0.8333, 0.9995], ["Ga", 0.5068, 0.0001, 0.0001], ["Ga", 0.6744, 0.3398, 0.9991], ["Ga", 0.8395, 0.6675, 0.0014], ["Ga", 0.8536, 0.1735, 0.9995], ["N", 0.1718, 0.6645, 0.0141], ["N", 0.3444, 0.0033, 0.0146], ["N", 0.1721, 0.1635, 0.0126], ["N", 0.3271, 0.4879, 0.0134], ["N", 0.5016, 0.8287, 0.0133], ["N", 0.5056, 0.3356, 0.013], ["N", 0.6711, 0.6692, 0.0121], ["N", 0.8359, 0.9971, 0.0124], ["N", 0.6786, 0.171, 0.011], ["N", 0.8363, 0.5028, 0.0154], ["N", 0.0061, 0.8311, 0.0146], ["N", 0.0026, 0.3416, 0.0156], ["Ga", 0.167, 0.6656, 0.0545], ["Ga", 0.3348, 0.0005, 0.0548], ["Ga", 0.1681, 0.1667, 0.0541], ["Ga", 0.3321, 0.4982, 0.054], ["Ga", 0.4998, 0.8323, 0.0542], ["Ga", 0.5012, 0.334, 0.0539], ["Ga", 0.6674, 0.667, 0.0539], ["Ga", 0.8333, 0.9995, 0.054], ["Ga", 0.6689, 0.1682, 0.0533], ["Ga", 0.8338, 0.5001, 0.055], ["Ga", 0.0007, 0.8326, 0.0548], ["Ga", 0.0004, 0.335, 0.0553], ["N", 0.0, 0.5, 0.0678], ["N", 0.1667, 0.8333, 0.0678], ["N", 0.0, 0.0, 0.0678], ["N", 0.1667, 0.3333, 0.0678], ["N", 0.3333, 0.6667, 0.0678], ["N", 0.3333, 0.1667, 0.0678], ["N", 0.5, 0.5, 0.0678], ["N", 0.6667, 0.8333, 0.0678], ["N", 0.5, 0.0, 0.0678], ["N", 0.6667, 0.3333, 0.0678], ["N", 0.8333, 0.6667, 0.0678], ["N", 0.8333, 0.1667, 0.0678], ["Ga", 0.0, 0.5, 0.1088], ["Ga", 0.1667, 0.8333, 0.1088], ["Ga", 0.0, 0.0, 0.1088], ["Ga", 0.1667, 0.3333, 0.1088], ["Ga", 0.3333, 0.6667, 0.1088], ["Ga", 0.3333, 0.1667, 0.1088], ["Ga", 0.5, 0.5, 0.1088], ["Ga", 0.6667, 0.8333, 0.1088], ["Ga", 0.5, 0.0, 0.1088], ["Ga", 0.6667, 0.3333, 0.1088], ["Ga", 0.8333, 0.6667, 0.1088], ["Ga", 0.8333, 0.1667, 0.1088], ["N", 0.1667, 0.6667, 0.1222], ["N", 0.3333, 1.0, 0.1222], ["N", 0.1667, 0.1667, 0.1222], ["N", 0.3333, 0.5, 0.1222], ["N", 0.5, 0.8333, 0.1222], ["N", 0.5, 0.3333, 0.1222], ["N", 0.6667, 0.6667, 0.1222], ["N", 0.8333, 1.0, 0.1222], ["N", 0.6667, 0.1667, 0.1222], ["N", 0.8333, 0.5, 0.1222], ["N", 0.0, 0.8333, 0.1222], ["N", 1.0, 0.3333, 0.1222], ["Ga", 0.1667, 0.6667, 0.1632], ["Ga", 0.3333, 1.0, 0.1632], ["Ga", 0.1667, 0.1667, 0.1632], ["Ga", 0.3333, 0.5, 0.1632], ["Ga", 0.5, 0.8333, 0.1632], ["Ga", 0.5, 0.3333, 0.1632], ["Ga", 0.6667, 0.6667, 0.1632], ["Ga", 0.8333, 1.0, 0.1632], ["Ga", 0.6667, 0.1667, 0.1632], ["Ga", 0.8333, 0.5, 0.1632], ["Ga", 0.0, 0.8333, 0.1632], ["Ga", 1.0, 0.3333, 0.1632], ["N", 0.0, 0.5, 0.1766], ["N", 0.1667, 0.8333, 0.1766], ["N", 0.0, 0.0, 0.1766], ["N", 0.1667, 0.3333, 0.1766], ["N", 0.3333, 0.6667, 0.1766], ["N", 0.3333, 0.1667, 0.1766], ["N", 0.5, 0.5, 0.1766], ["N", 0.6667, 0.8333, 0.1766], ["N", 0.5, 0.0, 0.1766], ["N", 0.6667, 0.3333, 0.1766], ["N", 0.8333, 0.6667, 0.1766], ["N", 0.8333, 0.1667, 0.1766], ["Ga", 0.0, 0.5, 0.2176], ["Ga", 0.1667, 0.8333, 0.2176], ["Ga", 0.0, 0.0, 0.2176], ["Ga", 0.1667, 0.3333, 0.2176], ["Ga", 0.3333, 0.6667, 0.2176], ["Ga", 0.3333, 0.1667, 0.2176], ["Ga", 0.5, 0.5, 0.2176], ["Ga", 0.6667, 0.8333, 0.2176], ["Ga", 0.5, 0.0, 0.2176], ["Ga", 0.6667, 0.3333, 0.2176], ["Ga", 0.8333, 0.6667, 0.2176], ["Ga", 0.8333, 0.1667, 0.2176], ["N", 0.1667, 0.6667, 0.231], ["N", 0.3333, 1.0, 0.231], ["N", 0.1667, 0.1667, 0.231], ["N", 0.3333, 0.5, 0.231], ["N", 0.5, 0.8333, 0.231], ["N", 0.5, 0.3333, 0.231], ["N", 0.6667, 0.6667, 0.231], ["N", 0.8333, 1.0, 0.231], ["N", 0.6667, 0.1667, 0.231], ["N", 0.8333, 0.5, 0.231], ["N", 0.0, 0.8333, 0.231], ["N", 1.0, 0.3333, 0.231], ["H", 0.3333, 1.0, 0.2524], ["H", 0.1667, 0.1667, 0.2524], ["H", 0.3333, 0.5, 0.2524], ["H", 0.5, 0.8333, 0.2524], ["H", 0.6667, 0.6667, 0.2524], ["H", 0.6667, 0.1667, 0.2524], ["H", 0.8333, 0.5, 0.2524], ["H", 0.0, 0.8333, 0.2524], ["H", 1.0, 0.3333, 0.2524], ["B", 0.5999, 0.3055, 0.8504], ["O", 0.3364, 0.9248, 0.6778], ["O", 0.0305, 0.8194, 0.9103], ["O", 0.5021, 0.552, 0.8953], ["O", 0.1737, 0.851, 0.6278], ["Ga", 0.5703, 0.436, 0.9013], ["O", 0.6154, 0.3624, 0.7137], ["O", 0.989, 0.82, 0.7204], ["O", 0.0563, 0.7799, 0.8525], ["O", 0.9913, 0.3295, 0.6663], ["Ga", 0.1836, 0.8618, 0.881], ["B", 0.7574, 0.7416, 0.8103], ["B", 0.534, 0.0443, 0.7249], ["O", 0.8006, 0.7964, 0.6683], ["O", 0.9805, 0.3795, 0.7959], ["O", 0.596, 0.9038, 0.6564], ["O", 0.471, 0.2295, 0.6768], ["O", 0.872, 0.6555, 0.9613], ["B", 0.4621, 0.8949, 0.8547], ["O", 0.056, 0.2279, 0.7578], ["Ga", 0.8933, 0.2139, 0.7792], ["O", 0.6479, 0.2266, 0.8398], ["O", 0.9531, 0.4895, 0.9632], ["O", 0.4348, 0.6912, 0.8046], ["O", 0.1652, 0.4994, 0.6124], ["O", 0.7026, 0.367, 0.6249], ["O", 0.397, 0.4242, 0.7716], ["B", 0.5491, 0.8969, 0.9479], ["O", 0.6553, 0.7794, 0.6246], ["O", 0.5205, 0.4804, 0.6253], ["B", 0.9761, 0.2228, 0.6816], ["Ga", 0.6712, 0.6349, 0.6474], ["O", 0.2994, 0.5915, 0.7508], ["O", 0.5238, 0.2724, 0.8769], ["Ga", 0.4501, 0.6091, 0.7724], ["O", 0.9582, 0.9739, 0.624], ["Ga", 0.3259, 0.762, 0.6817], ["O", 0.7033, 0.7498, 0.9167], ["O", 0.3275, 0.8099, 0.8465], ["O", 0.6576, 0.8614, 0.9564], ["O", 0.5783, 0.3634, 0.7716], ["B", 0.8179, 0.5021, 0.6268], ["O", 0.4941, 0.9492, 0.8812], ["O", 0.2972, 0.431, 0.674], ["O", 0.3339, 0.6282, 0.9625], ["Ga", 0.5331, 0.3371, 0.6429], ["B", 0.5902, 0.6891, 0.8942], ["Ga", 0.3126, 0.2759, 0.6898], ["B", 0.6177, 0.4906, 0.6997], ["O", 0.2178, 0.7025, 0.7179], ["O", 0.6026, 0.7741, 0.8736], ["O", 0.9504, 0.5228, 0.6265], ["B", 0.2828, 0.3129, 0.9282], ["O", 0.4152, 0.3158, 0.9252], ["B", 0.7404, 0.873, 0.932], ["O", 0.846, 0.9935, 0.9235], ["O", 0.2753, 0.8052, 0.9045], ["B", 0.0284, 0.8672, 0.7475], ["O", 0.7573, 0.5307, 0.9007], ["O", 0.1709, 0.1873, 0.9232], ["Ga", 0.3105, 0.0197, 0.6503], ["O", 0.3395, 0.1903, 0.7777], ["B", 0.4396, 0.3302, 0.7725], ["O", 0.0468, 0.9839, 0.7585], ["Ga", 0.1825, 0.1648, 0.7538], ["Ga", 0.8491, 0.7172, 0.8994], ["O", 0.6572, 0.4925, 0.6708], ["Ga", 0.7296, 0.1228, 0.8366], ["Ga", 0.9927, 0.5179, 0.7749], ["O", 0.8446, 0.092, 0.8578], ["O", 0.8752, 0.7373, 0.8199], ["O", 0.4345, 0.1182, 0.9163], ["O", 0.596, 0.1402, 0.703], ["B", 0.5258, 0.7559, 0.6425], ["O", 0.4089, 0.7227, 0.6277], ["Ga", 0.1629, 0.442, 0.6494], ["B", 0.5596, 0.2385, 0.6986], ["O", 0.5118, 0.0216, 0.6258], ["O", 0.7232, 0.5968, 0.7187], ["O", 0.5994, 0.7982, 0.7611], ["Ga", 0.0768, 0.6833, 0.6483], ["Ga", 0.7997, 0.9415, 0.6479], ["O", 0.2104, 0.1069, 0.6677], ["B", 0.8433, 0.5111, 0.9603], ["O", 0.3764, 0.1568, 0.9628], ["O", 0.9351, 0.512, 0.7359], ["Ga", 0.6789, 0.4785, 0.8029], ["O", 0.495, 0.843, 0.9228], ["B", 0.9407, 0.7824, 0.8456], ["O", 0.7472, 0.0833, 0.7986], ["B", 0.1326, 0.7975, 0.7844], ["Ga", 0.3812, 0.0372, 0.7758], ["Ga", 0.031, 0.6643, 0.7124], ["O", 0.4503, 0.9264, 0.7893], ["O", 0.1611, 0.2842, 0.628], ["O", 0.0288, 0.237, 0.7084], ["O", 0.3066, 0.0504, 0.873], ["Ga", 0.0862, 0.1179, 0.6453], ["O", 0.706, 0.4096, 0.9627], ["Ga", 0.3196, 0.7659, 0.8095], ["B", 0.2956, 0.639, 0.7259], ["O", 0.5611, 0.9374, 0.7281], ["B", 0.4082, 0.1894, 0.9364], ["O", 0.8686, 0.8172, 0.8657], ["O", 0.001, 0.21, 0.9716], ["O", 0.8502, 0.2079, 0.7416], ["O", 0.3868, 0.1734, 0.6249], ["B", 0.6367, 0.874, 0.7357], ["O", 0.7413, 0.884, 0.7199], ["O", 0.9721, 0.6668, 0.6779], ["O", 0.2768, 0.4252, 0.9371], ["O", 0.2172, 0.923, 0.7949], ["O", 0.8257, 0.5155, 0.7805], ["O", 0.808, 0.6218, 0.6239], ["O", 0.3844, 0.6502, 0.7027], ["B", 0.9754, 0.2232, 0.7344], ["O", 0.4843, 0.4865, 0.7017], ["O", 0.2906, 0.2154, 0.7241], ["O", 0.6602, 0.6323, 0.7952], ["Ga", 0.7456, 0.4719, 0.7442], ["O", 0.5298, 0.9857, 0.9629], ["O", 0.5181, 0.6547, 0.6643], ["O", 0.4434, 0.0642, 0.7404], ["O", 0.1884, 0.6174, 0.6622], ["B", 0.3729, 0.5358, 0.9539], ["B", 0.6153, 0.0048, 0.636], ["O", 0.1403, 0.6803, 0.7928], ["O", 0.1961, 0.8352, 0.9645], ["O", 0.49, 0.5344, 0.9626], ["B", 0.414, 0.8663, 0.9035], ["Ga", 0.0467, 0.8188, 0.9484], ["O", 0.045, 0.7684, 0.7622], ["Ga", 0.5991, 0.8861, 0.7973], ["O", 0.5739, 0.937, 0.8368], ["O", 0.7511, 0.0689, 0.6251], ["B", 0.4239, 0.5541, 0.6851], ["Ga", 0.0083, 0.1045, 0.9424], ["O", 0.9365, 0.0914, 0.6699], ["O", 0.7387, 0.8509, 0.8171], ["Ga", 0.8165, 0.7843, 0.706], ["B", 0.4162, 0.1366, 0.8881], ["O", 0.6172, 0.4233, 0.838], ["Ga", 0.7598, 0.9052, 0.8561], ["O", 0.0054, 0.9564, 0.9625]]}, "structure_after_r2scan": {"lattice_angstrom": [[9.567, 5.524, 0.0], [-9.567, 5.524, 0.0], [0.0, 0.0, 47.736]], "sites_fractional": [["Ga", 0.0159, 0.5026, 0.5898], ["Ga", 0.1676, 0.8391, 0.5878], ["Ga", 0.9963, 0.0012, 0.5868], ["Ga", 0.1668, 0.3426, 0.5909], ["Ga", 0.3292, 0.6606, 0.5927], ["Ga", 0.3384, 0.1714, 0.5874], ["Ga", 0.5019, 0.4986, 0.587], ["Ga", 0.6615, 0.8268, 0.5853], ["Ga", 0.4966, 0.9995, 0.5861], ["Ga", 0.6713, 0.3348, 0.5847], ["Ga", 0.8339, 0.6668, 0.5842], ["Ga", 0.8225, 0.1558, 0.5875], ["N", 0.1708, 0.6765, 0.5747], ["N", 0.3324, 0.0028, 0.5741], ["N", 0.168, 0.1686, 0.5757], ["N", 0.3382, 0.5005, 0.5747], ["N", 0.4975, 0.8324, 0.5743], ["N", 0.5042, 0.3341, 0.5735], ["N", 0.6669, 0.6641, 0.5729], ["N", 0.8282, 0.9952, 0.5734], ["N", 0.6649, 0.1665, 0.5735], ["N", 0.8409, 0.5012, 0.5736], ["N", 0.9998, 0.8359, 0.5744], ["N", 0.9902, 0.323, 0.5755], ["Ga", 0.168, 0.668, 0.5342], ["Ga", 0.3328, 0.0001, 0.5333], ["Ga", 0.1673, 0.1681, 0.5343], ["Ga", 0.3335, 0.5006, 0.5342], ["Ga", 0.4983, 0.832, 0.5337], ["Ga", 0.5001, 0.3337, 0.5329], ["Ga", 0.6659, 0.6659, 0.5325], ["Ga", 0.8327, 0.9997, 0.5329], ["Ga", 0.6669, 0.1665, 0.5328], ["Ga", 0.8355, 0.5001, 0.5331], ["Ga", 0.0009, 0.8342, 0.5332], ["Ga", 0.999, 0.3321, 0.5343], ["N", 0.0, 0.5, 0.5199], ["N", 0.1667, 0.8333, 0.5199], ["N", 0.0, 0.0, 0.5199], ["N", 0.1667, 0.3333, 0.5199], ["N", 0.3333, 0.6667, 0.5199], ["N", 0.3333, 0.1667, 0.5199], ["N", 0.5, 0.5, 0.5199], ["N", 0.6667, 0.8333, 0.5199], ["N", 0.5, 0.0, 0.5199], ["N", 0.6667, 0.3333, 0.5199], ["N", 0.8333, 0.6667, 0.5199], ["N", 0.8333, 0.1667, 0.5199], ["Ga", 0.0, 0.5, 0.4789], ["Ga", 0.1667, 0.8333, 0.4789], ["Ga", 0.0, 0.0, 0.4789], ["Ga", 0.1667, 0.3333, 0.4789], ["Ga", 0.3333, 0.6667, 0.4789], ["Ga", 0.3333, 0.1667, 0.4789], ["Ga", 0.5, 0.5, 0.4789], ["Ga", 0.6667, 0.8333, 0.4789], ["Ga", 0.5, 0.0, 0.4789], ["Ga", 0.6667, 0.3333, 0.4789], ["Ga", 0.8333, 0.6667, 0.4789], ["Ga", 0.8333, 0.1667, 0.4789], ["N", 0.1667, 0.6667, 0.4655], ["N", 0.3333, 1.0, 0.4655], ["N", 0.1667, 0.1667, 0.4655], ["N", 0.3333, 0.5, 0.4655], ["N", 0.5, 0.8333, 0.4655], ["N", 0.5, 0.3333, 0.4655], ["N", 0.6667, 0.6667, 0.4655], ["N", 0.8333, 1.0, 0.4655], ["N", 0.6667, 0.1667, 0.4655], ["N", 0.8333, 0.5, 0.4655], ["N", 0.0, 0.8333, 0.4655], ["N", 1.0, 0.3333, 0.4655], ["Ga", 0.1667, 0.6667, 0.4245], ["Ga", 0.3333, 1.0, 0.4245], ["Ga", 0.1667, 0.1667, 0.4245], ["Ga", 0.3333, 0.5, 0.4245], ["Ga", 0.5, 0.8333, 0.4245], ["Ga", 0.5, 0.3333, 0.4245], ["Ga", 0.6667, 0.6667, 0.4245], ["Ga", 0.8333, 1.0, 0.4245], ["Ga", 0.6667, 0.1667, 0.4245], ["Ga", 0.8333, 0.5, 0.4245], ["Ga", 0.0, 0.8333, 0.4245], ["Ga", 1.0, 0.3333, 0.4245], ["N", 0.0, 0.5, 0.4111], ["N", 0.1667, 0.8333, 0.4111], ["N", 0.0, 0.0, 0.4111], ["N", 0.1667, 0.3333, 0.4111], ["N", 0.3333, 0.6667, 0.4111], ["N", 0.3333, 0.1667, 0.4111], ["N", 0.5, 0.5, 0.4111], ["N", 0.6667, 0.8333, 0.4111], ["N", 0.5, 0.0, 0.4111], ["N", 0.6667, 0.3333, 0.4111], ["N", 0.8333, 0.6667, 0.4111], ["N", 0.8333, 0.1667, 0.4111], ["Ga", 0.0, 0.5, 0.3701], ["Ga", 0.1667, 0.8333, 0.3701], ["Ga", 0.0, 0.0, 0.3701], ["Ga", 0.1667, 0.3333, 0.3701], ["Ga", 0.3333, 0.6667, 0.3701], ["Ga", 0.3333, 0.1667, 0.3701], ["Ga", 0.5, 0.5, 0.3701], ["Ga", 0.6667, 0.8333, 0.3701], ["Ga", 0.5, 0.0, 0.3701], ["Ga", 0.6667, 0.3333, 0.3701], ["Ga", 0.8333, 0.6667, 0.3701], ["Ga", 0.8333, 0.1667, 0.3701], ["N", 0.1667, 0.6667, 0.3567], ["N", 0.3333, 1.0, 0.3567], ["N", 0.1667, 0.1667, 0.3567], ["N", 0.3333, 0.5, 0.3567], ["N", 0.5, 0.8333, 0.3567], ["N", 0.5, 0.3333, 0.3567], ["N", 0.6667, 0.6667, 0.3567], ["N", 0.8333, 1.0, 0.3567], ["N", 0.6667, 0.1667, 0.3567], ["N", 0.8333, 0.5, 0.3567], ["N", 0.0, 0.8333, 0.3567], ["N", 1.0, 0.3333, 0.3567], ["H", 0.3333, 1.0, 0.3354], ["H", 0.1667, 0.1667, 0.3354], ["H", 0.3333, 0.5, 0.3354], ["H", 0.5, 0.8333, 0.3354], ["H", 0.6667, 0.6667, 0.3354], ["H", 0.6667, 0.1667, 0.3354], ["H", 0.8333, 0.5, 0.3354], ["H", 0.0, 0.8333, 0.3354], ["H", 1.0, 0.3333, 0.3354], ["Ga", 0.9998, 0.5056, 0.0006], ["Ga", 0.1747, 0.8365, 0.0009], ["Ga", 0.0011, 0.9957, 0.0001], ["Ga", 0.1498, 0.3229, 0.0], ["Ga", 0.3317, 0.6638, 0.0008], ["Ga", 0.3379, 0.1676, 0.0001], ["Ga", 0.4995, 0.5012, 0.9993], ["Ga", 0.6635, 0.8352, 0.9997], ["Ga", 0.5034, 0.0016, 0.0008], ["Ga", 0.6718, 0.3409, 0.9992], ["Ga", 0.8368, 0.6691, 0.0013], ["Ga", 0.8503, 0.1749, 1.0], ["N", 0.1691, 0.6673, 0.0139], ["N", 0.3403, 0.0048, 0.0143], ["N", 0.1678, 0.1649, 0.0125], ["N", 0.3256, 0.4903, 0.0131], ["N", 0.5, 0.832, 0.014], ["N", 0.5032, 0.3367, 0.0128], ["N", 0.6687, 0.6709, 0.0121], ["N", 0.8327, 0.998, 0.0127], ["N", 0.676, 0.1721, 0.0111], ["N", 0.8338, 0.5043, 0.0155], ["N", 0.0032, 0.8332, 0.0143], ["N", 0.0012, 0.3437, 0.0157], ["Ga", 0.1666, 0.6662, 0.0544], ["Ga", 0.3341, 0.0006, 0.0546], ["Ga", 0.1673, 0.1669, 0.054], ["Ga", 0.3316, 0.498, 0.0539], ["Ga", 0.4999, 0.8329, 0.0546], ["Ga", 0.5008, 0.3341, 0.0539], ["Ga", 0.6671, 0.6674, 0.054], ["Ga", 0.8329, 0.9994, 0.0541], ["Ga", 0.6687, 0.1683, 0.0534], ["Ga", 0.8336, 0.5004, 0.0551], ["Ga", 0.0004, 0.833, 0.0547], ["Ga", 0.0006, 0.3354, 0.0554], ["N", 0.0, 0.5, 0.0678], ["N", 0.1667, 0.8333, 0.0678], ["N", 0.0, 0.0, 0.0678], ["N", 0.1667, 0.3333, 0.0678], ["N", 0.3333, 0.6667, 0.0678], ["N", 0.3333, 0.1667, 0.0678], ["N", 0.5, 0.5, 0.0678], ["N", 0.6667, 0.8333, 0.0678], ["N", 0.5, 0.0, 0.0678], ["N", 0.6667, 0.3333, 0.0678], ["N", 0.8333, 0.6667, 0.0678], ["N", 0.8333, 0.1667, 0.0678], ["Ga", 0.0, 0.5, 0.1088], ["Ga", 0.1667, 0.8333, 0.1088], ["Ga", 0.0, 0.0, 0.1088], ["Ga", 0.1667, 0.3333, 0.1088], ["Ga", 0.3333, 0.6667, 0.1088], ["Ga", 0.3333, 0.1667, 0.1088], ["Ga", 0.5, 0.5, 0.1088], ["Ga", 0.6667, 0.8333, 0.1088], ["Ga", 0.5, 0.0, 0.1088], ["Ga", 0.6667, 0.3333, 0.1088], ["Ga", 0.8333, 0.6667, 0.1088], ["Ga", 0.8333, 0.1667, 0.1088], ["N", 0.1667, 0.6667, 0.1222], ["N", 0.3333, 1.0, 0.1222], ["N", 0.1667, 0.1667, 0.1222], ["N", 0.3333, 0.5, 0.1222], ["N", 0.5, 0.8333, 0.1222], ["N", 0.5, 0.3333, 0.1222], ["N", 0.6667, 0.6667, 0.1222], ["N", 0.8333, 1.0, 0.1222], ["N", 0.6667, 0.1667, 0.1222], ["N", 0.8333, 0.5, 0.1222], ["N", 0.0, 0.8333, 0.1222], ["N", 1.0, 0.3333, 0.1222], ["Ga", 0.1667, 0.6667, 0.1632], ["Ga", 0.3333, 1.0, 0.1632], ["Ga", 0.1667, 0.1667, 0.1632], ["Ga", 0.3333, 0.5, 0.1632], ["Ga", 0.5, 0.8333, 0.1632], ["Ga", 0.5, 0.3333, 0.1632], ["Ga", 0.6667, 0.6667, 0.1632], ["Ga", 0.8333, 1.0, 0.1632], ["Ga", 0.6667, 0.1667, 0.1632], ["Ga", 0.8333, 0.5, 0.1632], ["Ga", 0.0, 0.8333, 0.1632], ["Ga", 1.0, 0.3333, 0.1632], ["N", 0.0, 0.5, 0.1766], ["N", 0.1667, 0.8333, 0.1766], ["N", 0.0, 0.0, 0.1766], ["N", 0.1667, 0.3333, 0.1766], ["N", 0.3333, 0.6667, 0.1766], ["N", 0.3333, 0.1667, 0.1766], ["N", 0.5, 0.5, 0.1766], ["N", 0.6667, 0.8333, 0.1766], ["N", 0.5, 0.0, 0.1766], ["N", 0.6667, 0.3333, 0.1766], ["N", 0.8333, 0.6667, 0.1766], ["N", 0.8333, 0.1667, 0.1766], ["Ga", 0.0, 0.5, 0.2176], ["Ga", 0.1667, 0.8333, 0.2176], ["Ga", 0.0, 0.0, 0.2176], ["Ga", 0.1667, 0.3333, 0.2176], ["Ga", 0.3333, 0.6667, 0.2176], ["Ga", 0.3333, 0.1667, 0.2176], ["Ga", 0.5, 0.5, 0.2176], ["Ga", 0.6667, 0.8333, 0.2176], ["Ga", 0.5, 0.0, 0.2176], ["Ga", 0.6667, 0.3333, 0.2176], ["Ga", 0.8333, 0.6667, 0.2176], ["Ga", 0.8333, 0.1667, 0.2176], ["N", 0.1667, 0.6667, 0.231], ["N", 0.3333, 1.0, 0.231], ["N", 0.1667, 0.1667, 0.231], ["N", 0.3333, 0.5, 0.231], ["N", 0.5, 0.8333, 0.231], ["N", 0.5, 0.3333, 0.231], ["N", 0.6667, 0.6667, 0.231], ["N", 0.8333, 1.0, 0.231], ["N", 0.6667, 0.1667, 0.231], ["N", 0.8333, 0.5, 0.231], ["N", 0.0, 0.8333, 0.231], ["N", 1.0, 0.3333, 0.231], ["H", 0.3333, 1.0, 0.2524], ["H", 0.1667, 0.1667, 0.2524], ["H", 0.3333, 0.5, 0.2524], ["H", 0.5, 0.8333, 0.2524], ["H", 0.6667, 0.6667, 0.2524], ["H", 0.6667, 0.1667, 0.2524], ["H", 0.8333, 0.5, 0.2524], ["H", 0.0, 0.8333, 0.2524], ["H", 1.0, 0.3333, 0.2524], ["B", 0.5907, 0.332, 0.8513], ["O", 0.3445, 0.9454, 0.6765], ["O", 0.0153, 0.8218, 0.9095], ["O", 0.4761, 0.5676, 0.8967], ["O", 0.169, 0.8597, 0.6274], ["Ga", 0.5453, 0.4513, 0.9011], ["O", 0.6113, 0.3763, 0.7155], ["O", 0.9912, 0.8496, 0.7239], ["O", 0.0425, 0.7967, 0.8513], ["O", 0.0122, 0.3561, 0.6698], ["Ga", 0.1761, 0.8754, 0.8788], ["B", 0.7411, 0.7599, 0.8112], ["B", 0.5329, 0.0701, 0.724], ["O", 0.8095, 0.8114, 0.6686], ["O", 0.988, 0.4513, 0.7981], ["O", 0.5993, 0.9165, 0.6562], ["O", 0.4573, 0.2506, 0.6795], ["O", 0.865, 0.6551, 0.9612], ["B", 0.4596, 0.9326, 0.8556], ["O", 0.972, 0.2495, 0.7527], ["Ga", 0.8774, 0.2866, 0.7827], ["O", 0.6695, 0.2753, 0.846], ["O", 0.9515, 0.4933, 0.9633], ["O", 0.4399, 0.7441, 0.8054], ["O", 0.1664, 0.509, 0.6127], ["O", 0.7005, 0.3749, 0.6255], ["O", 0.3973, 0.4644, 0.7776], ["B", 0.5304, 0.8971, 0.9483], ["O", 0.6602, 0.7912, 0.6246], ["O", 0.5237, 0.4922, 0.6253], ["B", 0.9441, 0.2336, 0.6824], ["Ga", 0.6781, 0.6477, 0.6479], ["O", 0.332, 0.6433, 0.7514], ["O", 0.5022, 0.2908, 0.8766], ["Ga", 0.4685, 0.6532, 0.7762], ["O", 0.9595, 0.9911, 0.625], ["Ga", 0.333, 0.7816, 0.6798], ["O", 0.6863, 0.76, 0.9163], ["O", 0.3259, 0.8576, 0.846], ["O", 0.6439, 0.8691, 0.9568], ["O", 0.4928, 0.3113, 0.7795], ["B", 0.8172, 0.509, 0.6274], ["O", 0.4884, 0.9749, 0.8829], ["O", 0.314, 0.4562, 0.672], ["O", 0.3493, 0.6503, 0.9632], ["Ga", 0.5306, 0.3487, 0.6437], ["B", 0.5709, 0.7034, 0.8944], ["Ga", 0.3058, 0.2924, 0.6891], ["B", 0.6205, 0.508, 0.7006], ["O", 0.2405, 0.7426, 0.7177], ["O", 0.5877, 0.7872, 0.8732], ["O", 0.9496, 0.5299, 0.6278], ["B", 0.2633, 0.3215, 0.9302], ["O", 0.3954, 0.3272, 0.9252], ["B", 0.7242, 0.8815, 0.9321], ["O", 0.8298, 0.0014, 0.9235], ["O", 0.2648, 0.8183, 0.9033], ["B", 0.998, 0.8992, 0.7511], ["O", 0.7316, 0.5426, 0.8986], ["O", 0.152, 0.2022, 0.9221], ["Ga", 0.2971, 0.0269, 0.6499], ["O", 0.2619, 0.2219, 0.7656], ["B", 0.3783, 0.3369, 0.7736], ["O", 0.9846, 0.0083, 0.7569], ["Ga", 0.1051, 0.1874, 0.7465], ["Ga", 0.833, 0.7287, 0.8991], ["O", 0.6566, 0.5015, 0.6714], ["Ga", 0.7336, 0.158, 0.8416], ["Ga", 0.9809, 0.5896, 0.78], ["O", 0.8392, 0.109, 0.8613], ["O", 0.8519, 0.7453, 0.8208], ["O", 0.4192, 0.1333, 0.9158], ["O", 0.5918, 0.159, 0.701], ["B", 0.5323, 0.7664, 0.6426], ["O", 0.412, 0.7266, 0.6283], ["Ga", 0.1729, 0.4598, 0.6498], ["B", 0.5511, 0.2551, 0.6995], ["O", 0.5127, 0.0264, 0.6246], ["O", 0.7339, 0.6106, 0.7177], ["O", 0.6211, 0.849, 0.764], ["Ga", 0.0738, 0.6941, 0.649], ["Ga", 0.8007, 0.9537, 0.6491], ["O", 0.2046, 0.1129, 0.6682], ["B", 0.8397, 0.5115, 0.9603], ["O", 0.353, 0.1665, 0.9622], ["O", 0.9697, 0.5786, 0.7401], ["Ga", 0.6278, 0.4772, 0.7994], ["O", 0.482, 0.8506, 0.9223], ["B", 0.9237, 0.7961, 0.8458], ["O", 0.7568, 0.1361, 0.8024], ["B", 0.1351, 0.8651, 0.7868], ["Ga", 0.406, 0.1042, 0.7748], ["Ga", 0.0599, 0.7192, 0.7142], ["O", 0.4633, 0.9847, 0.7903], ["O", 0.1653, 0.2963, 0.6287], ["O", 0.87, 0.2189, 0.7066], ["O", 0.2899, 0.0666, 0.8727], ["Ga", 0.081, 0.1342, 0.6475], ["O", 0.7033, 0.408, 0.9627], ["Ga", 0.3275, 0.8203, 0.8085], ["B", 0.3169, 0.677, 0.7261], ["O", 0.5723, 0.975, 0.7301], ["B", 0.3904, 0.2011, 0.936], ["O", 0.8561, 0.8336, 0.8661], ["O", 0.9917, 0.21, 0.9719], ["O", 0.7958, 0.3, 0.7465], ["O", 0.3891, 0.1828, 0.6256], ["B", 0.6419, 0.9032, 0.7368], ["O", 0.7219, 0.8852, 0.7181], ["O", 0.9896, 0.7023, 0.6801], ["O", 0.26, 0.426, 0.9442], ["O", 0.2329, 0.9954, 0.7915], ["O", 0.7788, 0.5082, 0.7775], ["O", 0.8105, 0.6306, 0.6242], ["O", 0.3908, 0.6716, 0.7015], ["B", 0.8824, 0.2583, 0.7331], ["O", 0.4881, 0.5054, 0.7033], ["O", 0.1696, 0.2516, 0.7128], ["O", 0.6418, 0.6533, 0.7952], ["Ga", 0.7731, 0.4691, 0.739], ["O", 0.5056, 0.9825, 0.9632], ["O", 0.5325, 0.6739, 0.6651], ["O", 0.438, 0.0929, 0.7379], ["O", 0.1909, 0.6345, 0.6619], ["B", 0.3746, 0.5466, 0.9559], ["B", 0.6179, 0.0159, 0.6355], ["O", 0.1456, 0.7482, 0.7948], ["O", 0.1852, 0.8389, 0.9637], ["O", 0.4926, 0.5427, 0.9625], ["B", 0.404, 0.8815, 0.9036], ["Ga", 0.0354, 0.8206, 0.9475], ["O", 0.0143, 0.8179, 0.7714], ["Ga", 0.6069, 0.9374, 0.7981], ["O", 0.5746, 0.9761, 0.8385], ["O", 0.7554, 0.083, 0.6254], ["B", 0.4333, 0.5748, 0.6854], ["Ga", 0.993, 0.1067, 0.942], ["O", 0.9327, 0.1103, 0.6711], ["O", 0.7307, 0.8746, 0.8181], ["Ga", 0.8149, 0.7975, 0.7065], ["B", 0.3994, 0.1542, 0.8877], ["O", 0.5872, 0.4327, 0.836], ["Ga", 0.7478, 0.9231, 0.8572], ["O", 0.9932, 0.958, 0.9616]]}, "definitions": "The barrier for holes is the channel's valence edge less the insulator's, and that for electrons is the insulator's conduction edge less the channel's. By our own rule, the glass's valence edge passes over one filled level for every 20 anions, which in oxides usually puts it 0.2 to 0.7 eV under the highest, and with nitrogen can put it further. Its conduction edge passes over up to as many empty levels that are spread over fewer than ten atoms.", "run_times": ["r²SCAN and HSE06 on the channel's crystal (4 atoms): 11 s on 16 vCPUs (Intel Xeon).", "melt, quench and vibrations of the glass with PET-MAD, 6 runs (125 atoms): 2,624 to 2,868 s each on 4 vCPUs (AMD EPYC).", "r²SCAN relaxation of the glass in the DFT code, 6 runs (125 atoms): 252 to 735 s each on 16 vCPUs (AMD EPYC).", "levels of the glass in the DFT code, once with HSE06 and twice with dielectric-dependent PBE0, 6 runs (125 atoms): 274 to 539 s each on 16 vCPUs (AMD EPYC, Intel Xeon).", "melt and quench of the insulator on the channel with PET-MAD, 10 runs (312 atoms): 1,412 to 2,368 s each on 16 vCPUs (AMD EPYC).", "r²SCAN relaxation of the stack in the DFT code, 10 runs (402 atoms): 424 to 1,030 s each on 16 vCPUs (Intel Xeon)."]}